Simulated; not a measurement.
{"formula": "CaYPt10", "space_group": "Pmmm", "property": "optical response and colour of a metal", "method": {"name": "r²SCAN", "program": "dft", "known_error": "In our tests on 21 metals, its reflectance near 633 nm missed the measured one by 4 percentage points in the median, but by 19 to 28 in copper, TiN and AuAl₂, and in an earlier test by 38 in VN."}, "notes": ["The spectrum is that of independent particles, without local fields or spin–orbit coupling. The free electrons' damping isn't calculated, but taken as 0.1 eV. The transitions between bands are smeared by 0.1 eV, and their lifetimes, which would smooth peaks and dips, are left out.", "A reflectance is a flat surface's at normal incidence, and the colour is that of its mirror reflection in daylight. They and ε are means over polarisations. The film is free-standing and has that mean ε, and the sunlight is AM1.5G. The sphere is far smaller than the wavelength, and a value for a range is a mean over photon energy.", "The lowest plasmon is taken as the first energy at which ε₁ rises through zero with an ε₂ under 2, or under 5 if that zero is sharp. The strongest peak of energy loss can lie far higher. Over 8 eV ε₁ often grazes zero, so the plasmon can be many eV wide, and another zero could have counted. Its energy hasn't been tested against measurement."], "structure": {"cell": {"a": 4.415, "b": 5.328, "c": 9.227}, "sites": [["Ca", "1a", 0, 0, 0], ["Y", "1g", 0, 0.5, 0.5], ["Pt", "1d", 0.5, 0, 0.5], ["Pt", "1f", 0.5, 0.5, 0], ["Pt", "2q", 0, 0, 0.3349], ["Pt", "2r", 0, 0.5, 0.1688], ["Pt", "4v", 0.5, 0.2515, 0.2522]], "relaxed_in": "r²SCAN", "starting_structure": "a calculated one from the Alexandria database"}, "values": {"unscreened_plasma_energy_of_free_electrons_eV": 5.28, "least_unscreened_plasma_energy_over_polarisations_eV": 4.71, "polarisation_of_plasmon_and_onset": "along a", "lowest_plasmon_eV": 21.27, "interband_onset_eV": null, "reflectance_percent": {"450 nm": 60, "550 nm": 65, "633 nm": 67, "650 nm": 67}, "permittivity_at_633_nm": {"ε1": -11, "ε2": 21}, "interband_ε2": {"0.5 eV": 98, "0.75 eV": 53, "1 eV": 57, "1.25 eV": 37, "1.5 eV": 29, "2 eV": 20, "3 eV": 11, "5 eV": 6.6}, "plasmonic_quality_−ε1/ε2_at_633_nm": 0.55, "colour_CIELAB": {"L*": 84, "a*": 1, "b*": 4, "C*": 4}, "sunlight_absorbed_by_an_opaque_piece_percent": 31, "daylight_through_a_10_nm_film_percent": 23, "width_of_hyperbolic_range_eV": 0.0, "absorption_of_a_small_sphere_in_water_um2_per_um3": {"400 to 700 nm": 16, "700 to 1350 nm": 3.8}, "mean_interband_ε2_from_800_to_2500_nm": 50}, "ground_state": {"method": "r²SCAN", "program": "dft", "energy_above_hull_meV_per_atom": 0, "magnetic_order": "none"}, "notes_on_the_results": {"notes": ["The free electrons' plasma energy is 5.28 eV (6.3 along a, 4.7 along b and 4.7 along c). The plasmon is given for light polarised along a, where the crystal conducts best. That polarisation's ε₁ first rises through zero at 6.66 eV, but with an ε₂ of 2.9 that is too damped to count as a plasmon. With such a loss a zero counts only if its width is under a fifth of its energy, and this one's width is 3.93 eV. The lowest zero that is sharp, or has little loss, is the plasmon at 21.27 eV.", "For light polarised along a, the ε₂ of the transitions between bands is already over 1 at 0.3 eV, the lowest energy that is looked at, so no onset is given. A clear window, in which it stays under 1 just above the plasmon, is looked for only where the plasmon lies under 5 eV.", "At 633 nm, by axis, ε is −23 + 17i along a, −5.5 + 23i along b and −5.4 + 23i along c. Depending on the polarisation, it reflects 80% along a, 61% along b and 61% along c, a contrast of 19 points.", "The absorption of a small sphere of it in water has no strong, clear peak between 0.5 and 5 eV, but rises to 80 μm² per μm³ by 5 eV. The sphere's plasmon needs ε₁ near −3.5 and a small ε₂.", "From 6.67 eV to 7.08 eV, ε₁ is negative for one polarisation and positive for another. But to count as hyperbolic it has to be larger in size than ε₂ in both, and no such range is 0.05 eV wide. Within that stretch it comes nearest at 6.87 eV, where ε is 0.34 + 3.0i along a, −0.39 + 3.5i along b and −0.21 + 3.1i along c."]}, "run_times": {"this_property": ["r²SCAN single point with independent-particle optics (12 atoms, 280 k-points, 140-point k-mesh for the optics, 226 bands, k·p interpolation between the k-points): 3.2 min on 4 vCPUs (AMD EPYC)."]}}